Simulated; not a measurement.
{"formula": "Cs2AgBiCl6", "space_group": "Fm-3m", "property": "the elastic constants, and the bulk, shear and Young's moduli", "method": {"name": "small strains, starting from the crystal as relaxed in PBE+D3", "program": "our DFT code", "run_in": "PBE+D3", "as_run": ["Our DFT code strained the relaxed crystal, in PBE+D3."], "in_general": "The cell is strained slightly along each independent direction, its atoms are relaxed, and the elastic constants are read from the stresses, in the ground state's own method and magnetic order. The moduli are Hill's means for a dense polycrystal at 0 K. They say how a perfect crystal gives at first, and nothing of when it yields or breaks. Our DFT code, VASP or ABINIT gives the forces and stresses, and our own scripts fit the constants to them. Outside our DFT code they also relax the atoms, and they correct VASP's stress for its cutoff."}, "notes": ["Our DFT code strained the relaxed crystal, in PBE+D3."], "structure": {"cell": {"a": 10.803}, "sites": [["Cs", "8c", 0.25, 0.25, 0.25], ["Ag", "4a", 0, 0, 0], ["Bi", "4b", 0.5, 0.5, 0.5], ["Cl", "24e", 0.2489, 0, 0]], "relaxed_in": "PBE+D3", "starting_structure": "a measured one from the Crystallography Open Database"}, "values": {"bulk_modulus_in_GPa": 27, "shear_modulus_in_GPa": 10, "Young's_modulus_in_GPa": 26}, "notes_on_the_results": {"notes": ["Elastic constants in GPa (atoms relaxed under strains of about 1%): C₁₁ = 43.6, C₁₂ = 18.9, C₄₄ = 8.1.", "A polycrystal, by Hill's mean: bulk modulus 27.1 GPa, shear modulus 9.6 GPa, Young's modulus 25.7 GPa, Poisson's ratio 0.34."]}, "run_times": {"this_calculation": ["Our DFT code, PBE+D3 relaxation in a fixed cell for the elastic constants, 3 runs (10 atoms, 4×4×4 k-mesh): from 4 s (1 step) to 19 s (3 steps) on 4 vCPUs, summing to 35 s."]}}